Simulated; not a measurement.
{"formula": "Ni5P", "space_group": "C2/m", "property": "electric field gradients and quadrupole couplings", "method": {"name": "r²SCAN", "program": "our DFT code", "known_error": "In our tests on 74 crystals, none a known magnet or with a U, 83 quadrupole couplings lay typically 10% from the measured ones, but small ones can be far off, and in four salts with nearly degenerate d orbitals Fe's Mössbauer splittings were mostly 1.6 to 3 times too large."}, "notes": ["The gradients are for atoms at rest. Vzz is the tensor's principal value of largest size. A coupling is the size of eQVzz/h, for the isotope's tabulated quadrupole moment Q (Stone, IAEA, INDC(NDS)-0833, 2021). A site's number counts its element's sites in the structure's order.", "The gradient at Ni1, Ni2, Ni3 and Ni4 is less sure than the known error says. In our repeats of gradients over 0.3 × 10²¹ V/m² that passed our other checks, our DFT code's and VASP's sizes differed by over a quarter at 17 of 48 sites of Ni and 12 of 44 of Ir, against 4% of all others.", "The gradients are those of the magnetic state, whose order, uneven filling of the orbitals or slight distortion can give a site a gradient or an asymmetry that the structure's symmetry forbids. Where it makes a site's atoms differ, the largest is given. An NQR line leaves out the hyperfine field of that order, which would split it."], "caution": "Some of these results are doubtful; see the notes after them.", "structure": {"cell": {"a": 4.907, "b": 6.896, "c": 7.522, "beta": 98.43}, "sites": [["Ni", "4g", 0, 0.1836, 0], ["Ni", "4i", 0.2564, 0, 0.5076], ["Ni", "4i", 0.3528, 0, 0.8512], ["Ni", "8j", 0.0349, 0.2395, 0.6738], ["P", "4i", 0.2246, 0, 0.2119]], "relaxed_in": "r²SCAN", "starting_structure": "a calculated one, made by putting other elements into a structure from the Materials Project or the Crystallography Open Database and relaxing it with the learned potential PET-OMat"}, "values": {"sites": {"Ni1": {"Vzz_1e21_V_per_m2": -2.2, "asymmetry": 0.96, "Vzz_axis": "at 81° to its shortest bond (to P)", "isotope": "61Ni", "quadrupole_coupling_size_MHz": 8.64, "highest_NQR_line_MHz": 4.94}, "Ni2": {"Vzz_1e21_V_per_m2": 2.21, "asymmetry": 0.38, "Vzz_axis": "towards a neighbouring P", "isotope": "61Ni", "quadrupole_coupling_size_MHz": 8.65, "highest_NQR_line_MHz": 4.43}, "Ni3": {"Vzz_1e21_V_per_m2": 4.66, "asymmetry": 0.22, "Vzz_axis": "towards a neighbouring P", "isotope": "61Ni", "quadrupole_coupling_size_MHz": 18.3, "highest_NQR_line_MHz": 9.2}, "Ni4": {"Vzz_1e21_V_per_m2": 2.89, "asymmetry": 0.69, "Vzz_axis": "at 22° to its shortest bond (to P)", "isotope": "61Ni", "quadrupole_coupling_size_MHz": 11.3, "highest_NQR_line_MHz": 6.09}, "P": {"Vzz_1e21_V_per_m2": 1.75, "asymmetry": 0.7}}}, "ground_state": {"method": "r²SCAN", "program": "our DFT code", "energy_above_hull_meV_per_atom": 61, "magnetic_order": "ferromagnetic"}, "notes_on_the_results": {"notes": ["By Löwdin's projections, Ni2's d orbitals hold 8.88 electrons, and dxy + dx²−y² − (dxz + dyz)/2 − dz² is +0.08, with z along the axis of Vzz; Ni3's d orbitals hold 8.91 electrons, and dxy + dx²−y² − (dxz + dyz)/2 − dz² is +0.14, with z along the axis of Vzz; Ni4's d orbitals hold 8.89 electrons, and dxy + dx²−y² − (dxz + dyz)/2 − dz² is +0.09, with z along the axis of Vzz. These counts move charge from anions to cations, so they compare only between sites with like neighbours, and to about 0.03 electron. A positive imbalance makes Vzz more positive, but uneven p orbitals, which aren't counted, often outweigh it.", "At P, a coarser mesh of k-points may change the gradient by up to a quarter, or by 0.04 × 10²¹ V/m² where it is small.", "Where the asymmetry is near 1, Vzz's sign and axis say little.", "The remaining notes are on the crystal's structure and ground state.", "DFT often gives a metal weak moments that the real one lacks, so this one's may not be real."]}, "run_times": {"this_property": ["Our DFT code, r²SCAN single point with electric field gradients, 2 runs (12 atoms, spin-polarised): 2.4 min (720 k-points) and 7.2 min (1,690 k-points) on 16 vCPUs (AMD EPYC).", "Our DFT code, r²SCAN single point (12 atoms, 720 k-points, spin-polarised): 2.5 min on 16 vCPUs (AMD EPYC).", "Together these used 3.2 vCPU-hours."]}}